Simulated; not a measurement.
{"formula": "Ti2Ge3Si", "space_group": "Pmma", "property": "dilute substitutional solute", "of": {"solute": "Nb"}, "method": {"name": "r²SCAN supercell, relaxed in a fixed cell and corrected for its strain", "program": "dft", "known_error": "In pure non-magnetic metals, plain r²SCAN missed 22 measured heats of solution by 0.13 eV on average and up to 0.5, 32 changes of volume by 0.6 Å³ and up to 3.8, with transition metals' the worst, and 18 bindings with a vacancy by 0.07 eV and up to 0.2, and all three heats at saturation were 0.3 to 0.7 eV too high; no compound was checked."}, "notes": ["One atom of Nb took the place of one of Ti or Ge or Si in a supercell of 96 atoms that repeats every 10.3 Å, and the atoms were relaxed in the fixed cell. Each of six unlike sites was calculated.", "No site between the atoms was calculated. Each relaxation kept its starting symmetry, so a lower form with less would have been missed. Zero-point motion and the entropy of vibrations are left out.", "An element's sites are numbered in the order in which the structure lists them."], "values": {"replaces": "Ti", "site": ["Ti", "2e", 0.25, 0, 0.1079], "heat_of_solution_from_its_element_eV": -0.76, "chemical_potential_of_the_replaced_atom_for_that_heat_from_its_element_eV": -1.33, "heat_of_solution_at_saturation_eV": 0.43, "change_of_volume_Å3_per_solute_atom": 1.7}, "structure": {"cell": {"a": 3.639, "b": 3.61, "c": 14.252}, "sites": [["Ti", "2e", 0.25, 0, 0.1079], ["Ti", "2f", 0.25, 0.5, 0.6076], ["Ge", "2e", 0.25, 0, 0.4379], ["Ge", "2e", 0.25, 0, 0.7497], ["Ge", "2f", 0.25, 0.5, 0.9379], ["Si", "2f", 0.25, 0.5, 0.2499]], "relaxed_in": "r²SCAN", "starting_structure": "an ordered model of a disordered alloy, made by putting other elements into a structure from the Materials Project or the Crystallography Open Database and relaxing it with the learned potential PET-OMat"}, "ground_state": {"method": "r²SCAN", "program": "dft", "energy_above_hull_meV_per_atom": 54, "magnetic_order": "none"}, "notes_on_the_results": {"notes": ["Its heat of solution on Ti1 is −0.76 eV, counted from bcc Nb (space group Im-3m), so dissolving it gives off heat. That is for the growth of the host that favours the solute most, with a chemical potential, counted from the element at 0 K, of −1.33 eV for Ti, in equilibrium with elemental Ge and solid TiSi from the Materials Project. It would be −0.75 eV on Ti2, 0.67 eV on Ge1, 0.70 eV on Ge3, 1.24 eV on Si and 1.41 eV on Ge2, in the growth that favours each. At saturation the heat on Ti1 is 0.43 eV, with chemical potentials, counted from the elements at 0 K, of −1.19 eV for Nb and −1.33 eV for Ti, in equilibrium with elemental Ge, solid Ti₅Ge₄ from the Materials Project and solid Ti₃Nb₂Si₄ (structure by analogy). That heat depends on how stable solid Ti₃Nb₂Si₄ really is, for which only a predicted structure was used. The higher that is, the less dissolves. The host lies 54 meV per atom above its competing phases, which set the chemical potentials. Its own atoms' are on average that much higher, and one element's may be several times that, which would shift the heats.", "Relaxing moves the nearest atoms: 8 Ge by 0.03 Å outwards on average; 2 Si by 0.02 Å outwards on average. By the cell's stress and the host's bulk modulus, each atom of Nb would swell the crystal by 1.7 Å³, or 11% of a mean atom's volume. The Nb has next to no moment."]}, "run_times": {"this_property": ["Choice of a supercell: 2 s on 16 vCPUs (Intel Xeon).", "r²SCAN single point, 15 runs: from 13 s (12 atoms, 864 k-points) to 8.6 min (96 atoms, 108 k-points) on 16 vCPUs, summing to 51 min.", "r²SCAN relaxation in a fixed cell, 12 runs (96 atoms, 16 k-points): from 79 s (4 steps) to 3.2 min (7 steps) on 16 vCPUs (AMD EPYC), summing to 24 min.", "Together these used 20 vCPU-hours.", "Its runs, timed or not, include those on the perfect crystal, but not any shared ones behind its elements' energies and its competing phases."]}}